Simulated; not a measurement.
{"formula": "Bi2SeCl2", "space_group": "C2/m", "property": "effective masses", "method": {"name": "r²SCAN+rVV10 without spin–orbit coupling or phonons, as the bare bands' conductivity masses, averaged over each edge's carriers at 300 K", "program": "The DFT code and BoltzTraP2 26.3.1", "known_error": "In our tests on two lead chalcogenides, of whose gaps spin–orbit coupling takes much, masses without it were about four times the measured ones or more."}, "notes": ["A carrier's mass is the harmonic mean over directions.", "The distance to the next band is the least at one k-point, among the states within 0.1 eV of the edge.", "Coordinates of k are in the reciprocal axes of the conventional cell.", "The remaining notes are on the crystal's structure and ground state.", "Without spin–orbit coupling, the gap in r²SCAN+rVV10 of a compound of Pb, Bi or Po can be far wider than the real one, as it is in PbTe and Bi₂Te₃.", "With spin–orbit coupling a gap in r²SCAN+rVV10 is usually too narrow, so it needn't be nearer the real one than the gap without."], "caution": "Some of these results are doubtful; see the notes after them.", "values": {"electron_mass_mₑ": 0.5, "electron_masses_by_direction_mₑ": {"along b": 0.34, "at 4° from c": 0.44, "at 4° from the normal to the bc plane": 1.3}, "electron_density_of_states_mass_mₑ": 1.0, "effective_density_of_conduction_states_at_300_K_per_cm3": 2.7e+19, "conduction_bottom_at": "near k = (0.5, 0, −0.33)", "distance_to_the_next_conduction_band_eV": 0.5, "hole_mass_mₑ": 0.85, "hole_masses_by_direction_mₑ": {"at 19° from [101]": 0.58, "along b": 0.69, "at 18° from [10−1]": 2.6}, "hole_density_of_states_mass_mₑ": 1.0, "effective_density_of_valence_states_at_300_K_per_cm3": 2.6e+19, "valence_top_at": "zone-boundary point k = (0, 0, 0.5)", "distance_to_the_next_valence_band_eV": 0.05}, "structure": {"cell": {"a": 17.085, "b": 4.255, "c": 8.63, "beta": 104.65}, "sites": [["Bi", "4i", 0.1264, 0, 0.4564], ["Bi", "4i", 0.3165, 0, 0.0555], ["Se", "4i", 0.2822, 0, 0.3553], ["Cl", "4i", 0.0499, 0, 0.6982], ["Cl", "4i", 0.3958, 0, 0.7817]], "relaxed_in": "r²SCAN+rVV10", "starting_structure": "a calculated one from the Alexandria database"}, "ground_state": {"method": "r²SCAN+rVV10", "program": "dft", "energy_above_hull_meV_per_atom": 47, "magnetic_order": "none"}, "notes_on_the_results": {"notes": ["Spin–orbit coupling, which is left out, takes much of HSE06's gap, so the real masses may be far from these, and even several times lighter.", "Spin–orbit coupling may invert these bands, which would make these masses false.", "The remaining notes are on the crystal's structure and ground state.", "Spin–orbit coupling takes the ground state's density of states at the Fermi level from 0.00 to 0.02 per eV per atom."]}, "run_times": {"this_property": ["r²SCAN+rVV10 single point with band energies, 6 runs (10 atoms, 36 k-points): from 9 s (bands at 50 k-points) to 28 s (bands at 320 k-points) on 16 vCPUs (Intel Xeon), summing to 91 s.", "r²SCAN+rVV10 single point with band energies (10 atoms, 36 k-points, bands at 1 k-point): 12 s on 4 vCPUs (Intel Xeon).", "BoltzTraP2, band interpolation and Boltzmann transport (10 atoms, 3 bands, 763 irreducible k-points): 21 s on 4 vCPUs (Intel Xeon).", "Together these used 26 vCPU-minutes."]}}